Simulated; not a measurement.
{"formula": "K2TiSi3O9", "space_group": "P6_3/m", "property": "Bader charges", "method": {"name": "r²SCAN, with Bader's analysis of the density", "program": "our DFT code", "known_error": "In our tests on over 100 crystals, our DFT code's and VASP's mean charges of an element differed by 0.01 e in the median, and by about 0.3 e at most, in perchlorates, where our DFT code's match a calculation with all the electrons."}, "notes": ["Sites are numbered by element in the order of the structure's list, and are given only where an element's atoms differ by 0.05 e or more.", "A Bader charge is not an oxidation state: in a salt it's usually smaller, and in an alloy it also counts how the atoms share the space.", "Our own script averages the atoms' charges, and gives any maximum of the density on a bond between two like atoms of a non-metal or metalloid to those atoms.", "The remaining notes are on the crystal's structure and ground state.", "In a wide-gap oxide of Ti, V, Nb, Ta, Mo or W, the gap in r²SCAN is typically 0 to 15% below the measured edge of absorption, by our tests."], "structure": {"cell": {"a": 6.772, "c": 9.965}, "sites": [["K", "4f", "1/3", "2/3", 0.0552], ["Ti", "2b", 0, 0, 0], ["Si", "6h", 0.3765, 0.126, 0.25], ["O", "6h", 0.4857, 0.4042, 0.25], ["O", "12i", 0.017, 0.7729, 0.6126]], "relaxed_in": "r²SCAN", "starting_structure": "a measured one from the Crystallography Open Database"}, "values": {"mean_charges_e": {"K": 0.88, "Ti": 2.47, "Si": 3.32, "O": -1.58}, "charges_of_unlike_sites_e": {"O1": -1.7, "O2": -1.52}, "mean_basin_volumes_Å3": {"K": 19.8, "Ti": 6.7, "Si": 2.8, "O": 15.9}}, "ground_state": {"method": "r²SCAN", "program": "our DFT code", "energy_above_hull_meV_per_atom": 0, "magnetic_order": "none"}, "run_times": {"this_property": ["Our DFT code, r²SCAN single point with Bader charges (30 atoms, 144 k-points): 14 s on 16 vCPUs (AMD EPYC)."]}}